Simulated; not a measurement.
{"formula": "Rb5SiO4(OH)", "space_group": "C2/m", "property": "large polarons", "method": {"name": "r²SCAN, by Fröhlich's model and Feynman's solution of it, from the band masses, the Born charges and the vibrations at Γ", "program": "dft", "known_error": "In our tests on six simple semiconductors and halides, the electrons' coupling lay within 20% of the value that follows from measurements in five (listed by Devreese, arXiv:cond-mat/0004497) and was half of it in CuCl (whose measured phonon we took from memory), and holes, edges of d or f bands and compounds of Pb, Bi or Po weren't tested."}, "notes": ["Masses are in electron masses, at the polar phonons' energy from each band edge, and α is the Fröhlich coupling. The model leaves out short-range forces, which can trap a carrier whatever its α.", "Here k is in the reciprocal vectors of the cell that is given.", "The remaining notes are on the crystal's structure and ground state.", "The gap in r²SCAN is typically 20 to 30% too narrow, by our tests."], "structure": {"cell": {"a": 7.381, "b": 10.773, "c": 11.957, "beta": 106.26}, "sites": [["Rb", "4g", 0, 0.1924, 0], ["Rb", "4i", 0.2311, 0, 0.4694], ["Rb", "4i", 0.2874, 0, 0.8969], ["Rb", "8j", 0.1526, 0.2598, 0.3017], ["H", "4h", 0, 0.2879, 0.5], ["Si", "4i", 0.3294, 0, 0.1957], ["O", "4h", 0, 0.1985, 0.5], ["O", "4i", 0.1084, 0, 0.2019], ["O", "4i", 0.4783, 0, 0.3276], ["O", "8j", 0.1303, 0.3753, 0.875]], "relaxed_in": "r²SCAN", "starting_structure": "a calculated one from the Materials Project"}, "values": {"electron_frohlich_coupling": 3.63, "electron_polaron_binding_meV": 140, "electron_polaron_mass_m_e": 1.1, "hole_frohlich_coupling": null, "hole_polaron_binding_meV": null, "hole_polaron_mass_m_e": null, "mean_longitudinal_polar_phonon_meV": 37}, "ground_state": {"method": "r²SCAN", "program": "dft", "energy_above_hull_meV_per_atom": 0, "magnetic_order": "none"}, "notes_on_the_results": {"notes": ["ε∞ is 2.59 and ε₀ is 8.31, and 1/ε∞ − 1/ε₀, as a mean over directions, is 0.265. The longitudinal polar modes that screen most lie between 23 and 109 meV. One mean stands for them only roughly.", "Electrons, at Γ: the conductivity mass is 0.47, and α uses ⟨√m⟩² = 0.47. Summed over the polar modes, α is 3.63, and with a mean phonon of 37 meV the length √(ħ/2mω) is 14.9 Å. The polaron is bound by 140 meV, and its mass is 1.1.", "Holes, at the zone-boundary point k = (0, 1, 0): the conductivity mass is 3.4, and α uses ⟨√m⟩² = 11. Summed over the polar modes, α is 18.07, and with a mean phonon of 36 meV the length √(ħ/2mω) is 3.0 Å. The polaron is bound by 1370 meV, and its mass is 4800. By direction and band, the masses run from about 3.7 to 29 or more, so one mass stands for them only roughly. The polaron's binding and mass are unsure, since so strongly coupled a carrier may well trap itself and hop, which a large polaron's model doesn't describe. None of these numbers for the holes counts as a value, since in some directions their band turns back short of the energy at which its mass is fitted, which can make the conductivity mass several times too light, and since in r²SCAN another valley at a point near k = (0.56, 0.01, −0.47), or a flat stretch of the band, lies within 0.05 eV of their edge, and the model leaves that out."]}, "run_times": {"this_property": ["r²SCAN DFPT Γ-point phonons, permittivity and Born charges with their ground state (24 atoms, 24 k-points, further k-points of its own for the field's response): 49 s on 16 vCPUs (AMD EPYC).", "r²SCAN single point with band energies, 4 runs (24 atoms, 24 k-points): from 7 s (bands at 30 k-points) to 18 s (bands at 105 k-points) on 16 vCPUs (AMD EPYC), summing to 52 s.", "Together these used 27 vCPU-minutes."]}}